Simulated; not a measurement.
{"formula": "PdSO3", "space_group": "P2_1/m", "property": "refractive index and optical absorption", "method": {"name": "r²SCAN+rVV10 by independent particles, moved to HSE06's gap, without excitons, local fields, phonons or spin–orbit coupling", "program": "dft", "known_error": "In our tests on 54 crystals with direct gaps over 1.2 eV, it missed the refractive index measured below the gap by 3% on average, while Abbe numbers were about a quarter too high, and absorption near the edge was often only half the measured."}, "notes": ["Local fields would lower the index and the absorption most for light polarised perpendicular to its layers. In our tests on four layered semiconductors, that index less the one within the layers was 0.2 to 0.6 too high, so a large birefringence may be half the real one, and a small one many times too small or of the wrong sign.", "If this gap lies between the filled and the empty d levels of Pd, excitations within that shell can absorb light far below it.", "The onsets share the error of HSE06's gap. We have no test on such crystals, and in our tests on nine compounds of Pd, Pt or Ir without moments, none an oxide, fluoride or chloride, HSE06 missed the measured gap by 0.3 eV on average, either way.", "The remaining notes are on the crystal's structure and ground state.", "In our tests on compounds of Rh, Ir, Pd, Pt or Au with oxygen or a halogen, the gap in r²SCAN+rVV10 was typically 30 to 50% narrower than HSE06's, which may itself be too wide."], "caution": "The crystal's structure or ground state is in some doubt; see the notes after the results.", "structure": {"cell": {"a": 4.043, "b": 6.755, "c": 5.089, "beta": 96.42}, "sites": [["Pd", "2a", 0, 0, 0], ["S", "2e", 0.4714, 0.25, 0.6642], ["O", "2e", 0.7253, 0.25, 0.9421], ["O", "4f", 0.27, 0.066, 0.7004]], "relaxed_in": "r²SCAN+rVV10", "starting_structure": "a calculated one from the Alexandria database"}, "values": {"refractive_index_at_long_wavelengths": 2.12, "electronic_permittivity": 4.48, "refractive_index_at_589_nm": 2.21, "refractive_index_at_589_nm_by_polarisation": {"at 29° from c": 1.97, "at 23° from a": 2.29, "along b": 2.36}, "birefringence_at_long_wavelengths": 0.32, "birefringence_at_589_nm": 0.391, "abbe_number": 14, "onset_of_direct_absorption_at_1_per_μm_eV": 3.63, "onset_above_band_gap_eV": 0.34, "onset_of_direct_absorption_at_10_per_μm_eV": 3.74, "direct_absorption_at_589_nm_per_μm": 0, "efficiency_of_an_ideal_solar_cell_0.5_μm_thick_by_direct_absorption_percent": 0.8}, "ground_state": {"method": "r²SCAN+rVV10", "program": "dft", "energy_above_hull_meV_per_atom": 132, "magnetic_order": "none"}, "notes_on_the_results": {"notes": ["Every transition is moved up by 1.58 eV, which makes the least direct gap 3.51 eV, as in HSE06. The band gap in HSE06 is 3.29 eV, and without phonons nothing is absorbed between the two.", "The transition across r²SCAN+rVV10's least direct gap, at Γ, is forbidden or nearly so: its Kane energy 2|p|²/m is under 0.01 eV. The first transition at that point whose mean Kane energy is 1 eV or more lies 1.03 eV higher.", "The polarisations' onsets lie close together: their spread, from where one reaches 1 per μm to where all do, is 0.05 eV.", "Up to 11 eV, the mean ε₂, smoothed by 0.1 eV, has peaks of 5.4 at 4.4 eV, 3.7 at 5.4 eV, 3.8 at 7.3 eV and 3.1 at 9.0 eV.", "The remaining notes are on the crystal's structure and ground state.", "Another structure of this formula, one from Alexandria in space group P2_1/m too but with its atoms arranged differently, lies 79 meV per atom below the crystal."]}, "run_times": {"this_property": ["HSE06 single point with band energies (10 atoms, 72 k-points, bands at 8 k-points): 11 s on 16 vCPUs (AMD EPYC).", "r²SCAN+rVV10 single point with independent-particle optics (10 atoms, 120 k-points, 60-point k-mesh for the optics, 83 bands, k·p interpolation between the k-points): 39 s on 4 vCPUs (AMD EPYC).", "r²SCAN+rVV10 single point with independent-particle optics (10 atoms, 120 k-points, 1 k-point for the optics, 25 empty bands): 16 s on 4 vCPUs (AMD EPYC).", "Together these used 6.6 vCPU-minutes."]}}